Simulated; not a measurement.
{"property": "core-level binding energies and their shifts (XPS)", "surface": "amorphous Al₂O₃ with 7.2 OH per nm²", "species": "IMe (1,3-dimethylimidazol-2-ylidene), adsorbed whole. 1 of its C is bonded to 1 Al of the surface.", "structure_from": "r²SCAN+rVV10 in our DFT code relaxed it, after a search with a learned potential. It's the lowest structure found in which the adsorbate stays whole, and its reactions, which may lead lower, weren't searched for. In that functional it lies at -1.90 eV from the clean slab and the free adsorbate.", "series": ["Core levels after adsorption of IMe on hydroxylated amorphous oxides, changing the oxide"], "slab": "The slab was cut from a glass that the learned potential PET-MAD-S 1.6 quenched from the melt, and that r²SCAN+rVV10 relaxed to zero stress. Its lower part is held, and carries three split water molecules. That potential placed the water, and annealed the slab, and r²SCAN+rVV10 then chose among several forms. Here its cell has 36 Al, 61 O, 22 H, 5 C and 2 N in all, on 1.11 nm², which makes 0.90 of the added species per nm². This is one patch of 1.1 nm² of one glass, whose sites differ from each other and from other patches'. The clean face is metastable, as a rearranged form of a slab of 111 atoms lies about 1.0 eV lower in r²SCAN+rVV10.", "definition": "A binding energy is the energy that takes one electron out of that atom's core shell, with the other electrons relaxed and the nuclei held, as in the main line of an X-ray photoelectron spectrum (XPS). It counts from the clean face's vacuum level, with the substrate's own lines held where they are on the clean face, as spectra are aligned in practice. A measured spectrum counts from the sample's Fermi level, and so lies several eV lower, so it's the distances between the lines here, the substrate's included, that compare with one. A shift is this line less the other, so that a positive one is a higher binding energy. Its initial-state part is the change in the depth of the shell's Kohn–Sham level without a hole, and its final-state part is the rest, which is negative where the hole is better screened. Satellites, multiplets and vibrations are left out.", "method": "Plane-wave PAW DFT in VASP 6.6.1, in r²SCAN, HSE06 and PBEsol, all on that one structure, with a cutoff of 450 eV, real-space projectors, Gaussian smearing of 0.05 eV, the Γ point, and the Coulomb kernel cut off across the vacuum. The PAW files are Al_GW, O, H, C and N_GW. Each energy is the difference of two self-consistent total energies, with and without the hole (ΔSCF). The hole is spherical and has no spin, and the rest of the core is frozen. The runs have no spin. The electron leaves the slab. Our own classical correction turns the thin slab, with a hole in every cell, into a thick solid with one hole. It treats the hole as a charge in a layered dielectric (after Komsa and Pasquarello, Phys. Rev. Lett. 110, 095505, 2013), whose permittivity is the slab's own answer to a field in r²SCAN. With a hole the bands' fillings are held, with few or no empty bands, so VASP's warnings of too few bands and of their order are expected. The energy is minimised until a step gains under 3 meV, or for at most 16 steps (twice, if those still gain over 30), in PBEsol from the ground state's orbitals, and then in each other functional from the last one's. That aims at the state which grows out of the ground state, though where the hole pulls an empty level down, electrons can drift into it. Charges are Bader's, from critic2, and count the hole's own. They're only a rough guide to a shift, since a hole makes its atom's basin swell, and the border between two atoms of one element moves easily. So a species' gain of Bader electrons overstates what the hole draws from the slab, most of all where its atom is bonded to the surface. A bond here is a distance within about 0.4 Å of the sum of two covalent radii.", "scale": "The calculation gives only differences, so each functional is made to match one measured line of each element, which no shift depends on: C 1s at 290.84 eV in CH4 gas (as given by Wang and Chong, 2025); N 1s at 405.52 eV in NH3 gas (as given by Jana and Herbert, 2023); Al 2p3/2 at 72.7 eV from the Fermi level in aluminium (as given by Preobrajenski et al., 2021), with HSE06 made to match r²SCAN on AlCl3 gas instead; O 1s at 539.9 eV in H2O gas (as given by Ozaki et al., 2016). ", "known_errors": "Our lab check was on OH, water and small molecules on oxides, half of them on TiO₂. r²SCAN missed 14 measured shifts between two lines of one element in one sample by 0.30 eV on average, or 11% of their mean size (HSE06 by 0.31 eV and PBEsol by 0.29 eV), and by 1.1 at most, and had the right sign in 14 of the 14 of 0.2 eV or more. It missed 4 distances between lines of unlike elements by 0.34 eV on average, or 0.16% (HSE06 by 0.26 eV and PBEsol by 0.53 eV), and by 0.5 at most. That met our own marks. The scale of Al is set in a metallic crystal, and carries over to other materials less well. On such scales r²SCAN's binding energies of gases were off from measurements by -0.1 to +0.1 eV for Sn, -1.2 to -0.3 eV for Ti, -1.1 to -0.3 eV for Cr, +0.3 to +0.4 eV for Fe and +0.2 to +0.9 eV for Co (at most 0.3%), and no other element was tested. A distance between such a line and another element's has that error too, and shifts between like compounds should be surer. On the molecules by which we chose the PAW files, r²SCAN's shifts differed on average from those of all-electron PySCF, whose whole core relaxes, by 0.05 eV for C (1%; 10 molecules; 0.03 eV in the final-state part alone), 0.04 eV for N (1%; 8 molecules; 0.02 eV in the final-state part alone), 0.15 eV for Al (6%; 6 molecules; 0.09 eV in the final-state part alone) and 0.03 eV for O (2%; 8 molecules; 0.05 eV in the final-state part alone). In tests on a few insulators and semiconductors, a line moved by 0.03 eV on average and 0.16 at most with the holes twice as far apart, at the same coverage (21 holes, in PBEsol); by 0.03 eV on average and 0.10 at most with a thicker slab (9 holes, in PBEsol); by 0.01 eV on average and 0.08 at most with a finer k-mesh (15 holes, in PBEsol); by 0.03 eV on average and 0.13 at most with a cutoff of 600 eV and exact projectors (9 holes, in r²SCAN). Between our thin slabs of one compound, the distance of the substrate's own lines from each other varies by up to about 0.4 eV (0.7 in SrTiO₃). No shift of a surface species from a free molecule was checked against measurements, and such a one also has the error of the face's vacuum level. The lines are for this coverage, and include the field of the species in the other cells. In three PBEsol tests outside metals, a quarter of the coverage moved a line by 0.14 to 0.37 eV, or 14 to 27% of the species' change to the vacuum level. A line also depends on its structure: bonds 0.02 Å shorter moved one molecule's Hf 4f by 0.22 eV.", "substrate": {"about": "Its own lines are of a hole on one atom near the clean slab's middle, which is only 5 Å under its outermost atoms, moved by their initial-state shifts to the mean of that element's atoms there.", "binding_energy_eV": {"Al 2p3/2": {"r²SCAN": 79.2, "HSE06": 79.16, "PBEsol": 78.93}, "O 1s": {"r²SCAN": 536.03, "HSE06": 535.99, "PBEsol": 536.04}}, "standard_deviation_of_those_atoms'_levels_in_r²SCAN_eV": {"Al": 0.38, "O": 0.44}, "electronic_permittivity_in_the_slab's_middle_in_r²SCAN": 2.8, "change_of_the_vacuum_level_from_the_clean_face's_in_r²SCAN_eV": -1.31}, "lines": [{"line": "C 1s", "atom": "C1", "which_is": "C in IMe, bonded to 2 N, and to Al of the surface", "atoms_like_it_with_itself": 1, "bond_lengths_ang": {"N": [1.36, 1.36], "surface Al": [2.09]}, "height_over_the_clean_face's_outermost_heavy_atom_ang": 0.3, "binding_energy_eV": {"r²SCAN": 291.32, "HSE06": 291.54, "PBEsol": 291.36}, "shifts": [{"from": "free IMe's C bonded to 2 N", "eV": {"r²SCAN": 1.27, "HSE06": 1.3, "PBEsol": 1.18}, "initial-state_part_in_r²SCAN_eV": 2.17, "final-state_part_in_r²SCAN_eV": -0.9}], "in_r²SCAN": {"bader_charge_without_and_with_the_hole_e": [0.63, -0.17], "species'_gain_of_bader_electrons_with_the_hole": 0.13, "correction_for_the_hole's_images_already_included_eV": 3.15}}, {"line": "N 1s", "atom": "N2", "which_is": "N in IMe, bonded to 3 C", "atoms_like_it_with_itself": 2, "bond_lengths_ang": {"C": [1.36, 1.37, 1.46]}, "height_over_the_clean_face's_outermost_heavy_atom_ang": 1.3, "binding_energy_eV": {"r²SCAN": 406.71, "HSE06": 406.78, "PBEsol": 406.75}, "shifts": [{"from": "free IMe's N bonded to 3 C", "eV": {"r²SCAN": 0.9, "HSE06": 0.93, "PBEsol": 0.79}, "initial-state_part_in_r²SCAN_eV": 1.78, "final-state_part_in_r²SCAN_eV": -0.88}], "in_r²SCAN": {"bader_charge_without_and_with_the_hole_e": [-1.32, -1.2], "species'_gain_of_bader_electrons_with_the_hole": 0.11, "correction_for_the_hole's_images_already_included_eV": 3.17}}, {"line": "C 1s", "atom": "C3", "which_is": "C in IMe, bonded to 3 H and N", "atoms_like_it_with_itself": 2, "bond_lengths_ang": {"H": [1.08, 1.09, 1.09], "N": [1.46]}, "height_over_the_clean_face's_outermost_heavy_atom_ang": 1.1, "binding_energy_eV": {"r²SCAN": 291.74, "HSE06": 291.79, "PBEsol": 291.63}, "shifts": [{"from": "free IMe's C bonded to 3 H and N", "eV": {"r²SCAN": -0.01, "HSE06": 0.02, "PBEsol": -0.1}, "initial-state_part_in_r²SCAN_eV": 0.84, "final-state_part_in_r²SCAN_eV": -0.85}], "in_r²SCAN": {"bader_charge_without_and_with_the_hole_e": [0.31, -0.77], "species'_gain_of_bader_electrons_with_the_hole": 0.09, "range_of_the_like_atoms'_initial-state_shifts_from_this_one_eV": [0.0, 0.19], "correction_for_the_hole's_images_already_included_eV": 3.15}}, {"line": "C 1s", "atom": "C4", "which_is": "C in IMe, bonded to H, C and N", "atoms_like_it_with_itself": 2, "bond_lengths_ang": {"H": [1.08], "C": [1.35], "N": [1.37]}, "height_over_the_clean_face's_outermost_heavy_atom_ang": 2.5, "binding_energy_eV": {"r²SCAN": 291.65, "HSE06": 291.75, "PBEsol": 291.64}, "shifts": [{"from": "free IMe's C bonded to H, C and N", "eV": {"r²SCAN": 0.76, "HSE06": 0.8, "PBEsol": 0.67}, "initial-state_part_in_r²SCAN_eV": 1.51, "final-state_part_in_r²SCAN_eV": -0.75}], "in_r²SCAN": {"bader_charge_without_and_with_the_hole_e": [0.47, -0.79], "species'_gain_of_bader_electrons_with_the_hole": 0.1, "range_of_the_like_atoms'_initial-state_shifts_from_this_one_eV": [0.0, 0.06], "correction_for_the_hole's_images_already_included_eV": 3.26}}, {"line": "Al 2p3/2", "atom": "Al5", "which_is": "surface Al bonded to 4 O, and to C of the species", "atoms_like_it_with_itself": 1, "bond_lengths_ang": {"O": [1.84, 1.87, 1.89, 1.99], "species C": [2.09]}, "height_over_the_clean_face's_outermost_heavy_atom_ang": -1.7, "binding_energy_eV": {"r²SCAN": 79.58, "HSE06": 79.57, "PBEsol": 79.29}, "shifts": [{"from": "the substrate's own line", "eV": {"r²SCAN": 0.38, "HSE06": 0.41, "PBEsol": 0.36}, "initial-state_part_in_r²SCAN_eV": 0.41, "final-state_part_in_r²SCAN_eV": -0.03}], "in_r²SCAN": {"bader_charge_without_and_with_the_hole_e": [2.5, 2.87], "correction_for_the_hole's_images_already_included_eV": 2.86}}], "agreement_of_the_functionals": {"shifts_whose_sign_they_agree_on": 4, "shifts_whose_sign_they_disagree_on": 0, "other_shifts_within_0.1_eV_of_zero_in_one_or_more": 1, "their_mean_span": "0.11 eV, or 17% of the shifts' mean size"}, "clean_face's_top_atoms'_binding_energies_in_r²SCAN_eV": ["Al bonded to 5 O, 1.4 Å deep: 79.40", "Al bonded to 5 O, 3.2 Å deep: 79.84", "Al bonded to 6 O, 2.8 Å deep: 79.67", "Al bonded to 4 O, 3.0 Å deep: 79.31"], "structure": {"about": "In Å, with z along the outward normal. The atoms with lines are numbered, and the rest of the species and the slab's nearest atoms follow.", "cell_ang": [[10.363, 0.0, 0.0], [-0.074, 10.699, 0.0], [0.0, 0.0, 25.0]], "atoms": ["C1 0.00 0.00 0.00", "N2 0.92 -0.15 0.99", "C3 2.37 -0.16 0.83", "C4 0.33 -0.26 2.22", "Al5 0.45 0.15 -2.03", "C -2.49 0.14 0.03", "N -1.19 -0.02 0.66", "C -1.01 -0.18 2.01", "H -3.25 0.01 0.80", "H -2.59 1.13 -0.39", "H -2.63 -0.62 -0.74", "H -1.84 -0.22 2.70", "H 0.90 -0.39 3.12", "H 2.77 0.82 1.11", "H 2.78 -0.94 1.45", "H 2.62 -0.36 -0.21", "O 1.56 -1.32 -2.17", "O 1.84 1.36 -1.66", "O -1.08 -0.76 -2.65", "O -0.63 1.70 -2.69", "O 1.53 0.51 -4.09", "H -4.54 2.58 -0.32", "H 1.60 2.21 -1.24", "O -3.61 1.12 -2.74", "O -4.06 3.16 -0.91", "O 3.08 -3.02 -0.31", "Al -1.94 0.68 -3.27", "H 4.00 -2.75 -0.37", "Al 2.46 -1.08 -3.78", "O -4.44 -1.71 -2.78", "Al -7.52 1.55 -3.18", "Al 2.11 -2.96 -1.75", "O -6.55 0.04 -3.06", "Al -1.04 -2.09 -3.83", "Al -0.02 3.00 -3.69", "Al -4.25 2.88 -2.67", "O 0.62 -2.31 -4.38", "Al -4.84 -0.10 -3.30"]}, "run_times": ["the ground state of a slab in VASP, in PBEsol and then r²SCAN and then HSE06, with its answer to a field (126 atoms): 857 s on 16 vCPUs (AMD EPYC).", "a core hole of a slab in VASP, in PBEsol and then r²SCAN and then HSE06, 5 runs (126 atoms): 480 to 688 s each on 16 vCPUs (AMD EPYC)."]}